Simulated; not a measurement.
{"formula": "Sc3TaO7", "space_group": "C222_1", "property": "spin–orbit splittings at the band edges", "method": {"name": "r²SCAN with spin–orbit coupling", "program": "dft", "known_error": "In our tests on 11 semiconductors with no atom heavier than tellurium, r²SCAN's split-off energies were typically 5% under the measured ones (in Carrier and Wei, arXiv:cond-mat/0403409), while its gaps are usually too narrow, and its spin splittings have had only one test against measurement (Sakano et al., arXiv:1205.3005)."}, "notes": ["The bands, and so the gap, were made self-consistent with spin–orbit coupling, with no atom moved.", "Coordinates of k are in the reciprocal axes of the conventional cell.", "The remaining notes are on the crystal's structure and ground state.", "In a wide-gap oxide of Ti, V, Nb, Ta, Mo or W, the gap in r²SCAN is typically 0 to 15% below the measured edge of absorption, by our tests."], "caution": "The crystal's structure or ground state is in some doubt; see the notes after the results.", "structure": {"cell": {"a": 7.227, "b": 10.016, "c": 7.079}, "sites": [["Sc", "4a", 0.0466, 0, 0], ["Sc", "8c", 0.2302, 0.2649, 0.2396], ["Ta", "4a", 0.5034, 0, 0], ["O", "4b", 0, 0.1453, 0.25], ["O", "4b", 0, 0.417, 0.25], ["O", "4b", 0, 0.8743, 0.25], ["O", "8c", 0.1805, 0.367, 0.943], ["O", "8c", 0.2148, 0.3749, 0.5269]], "relaxed_in": "r²SCAN", "starting_structure": "a guess, made by putting other elements into another crystal's structure, and relaxing or resizing it with learned potentials"}, "values": {"r²SCAN_gap_without_the_coupling_eV": 3.97, "r²SCAN_gap_with_the_coupling_eV": 3.94, "valence_top_at": "zone-boundary point k = (0, 1, 0)", "conduction_bottom_at": "near k = (0, 0, 0.04)", "valence_spin_splitting_meV": 0, "valence_spin_splitting_coefficient_α_eV_Å": "under 0.05", "conduction_spin_splitting_meV": 12, "conduction_spin_splitting_coefficient_α_eV_Å": 0.17}, "ground_state": {"method": "r²SCAN", "program": "dft", "energy_above_hull_meV_per_atom": 95, "magnetic_order": "none"}, "notes_on_the_results": {"notes": ["Without the coupling, neither edge is a threefold level that lies clear of the other bands, so no split-off energy is given.", "Spins at the valence edge: the band's two branches lie within 1 meV of each other. Near the zone-boundary point k = (0, 1, 0) they have no splitting that is linear in k, or one with a coefficient under 0.05 eV Å. The fit gives about 0.012, which is too small to be resolved here.", "Spins at the conduction edge: the band's two branches lie 12 meV apart. The edge lies 0.037 Å⁻¹ from Γ, where time reversal makes them meet, and under 1 meV lower than the band there. Near Γ they part by 2αk, with a linear coefficient α of 0.17 eV Å along [0 0 1], 0.08 along [0 1 0], and next to nothing at right angles to both. The spins point towards the point or away from it, in a radial pattern. Their component along any one axis makes up at most 82% of their squared length, with each direction of k weighted by its splitting squared. Rashba's pattern makes up 0% of the spins' squared length, with the same weights.", "The remaining notes are on the crystal's structure and ground state.", "Learned potentials relaxed some other structures of this formula and put them higher, and DFT didn't calculate them, so one may still be lower."]}, "run_times": {"this_property": ["r²SCAN+SOC single point with band energies (22 atoms, 48 k-points, with a search for the band edges over many further k-points): 89 s on 16 vCPUs (AMD EPYC)."]}}